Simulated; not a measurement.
{"material": "amorphous Ge₂₉Se₆₅Te₆", "family": "infrared chalcogenide glasses", "design": {"base": "Se", "second": "Te", "second_percent": 6, "third": "Ge", "third_percent": 29, "fourth": null, "fourth_percent": 0}, "nominal_atomic_percent": {"Ge": 29.0, "Se": 65.0, "Te": 6.0}, "method": "One cell of this glass, which learned potentials quenched from the melt and DFT then relaxed. One cell's values scatter about the glass's. The melts were cooled under a load, which was chosen to bring six trial glasses near their measured densities. So fast a quench leaves more disorder than a real glass has, and the composition may really crystallise or unmix. VASP then calculated the cells in r²SCAN+rVV10 at one k-point, without spin. A cell counts as relaxed if no force is over 0.15 eV/Å. A learned potential proposes how the ions follow a strain or a field, and directions in which it slides are pinned. That can leave one cell's modulus a fifth too high. The moduli are Voigt's averages, an upper bound. Neighbours are counted within 0.4 Å of the sum of their covalent radii but not across four-membered rings, and their means are over the atoms. The mean bond length averages each kind of bond's median. The formation energy is from the elements' crystals and molecules, whose runs had their own cutoff and k-meshes, with no correction. The electrons' responses are plain r²SCAN's. The spectrum is of independent electrons on a finer mesh, with the empty bands raised by HSE06's shift. Tauc's line is fitted where α is 100,000 to 400,000 per cm. The index is at 1550 nm, from that spectrum alone. The index leaves out the defects' absorption, below the Tauc gap or under 0.25 eV in r²SCAN. A nearly gapless cell's index can be a fifth from the others'.", "check_against_measurements": {"summary": "Against measurements on chalcogenide films and glasses, this method's mean error, and its root-mean-square error in a change, were: density 3% low and 4% (32 cases, and 1 with no value); Young's modulus 14% low and 20% (32 cases); index 7% high and 11% (18 cases); dielectric constant κ 4% high and 24% (8 cases, and 2 with no value); Tauc gap 22% low and 29% (27 cases). Over amorphous materials of all sorts, they were 1% high and 2% for 50 bond lengths, and 1% high and 13% for 53 coordination numbers. Between like materials the Tauc gap did no better than predicting no change. There were too few cases to judge dielectric constant κ. No formation energy or thermal conductivity was compared.", "properties": {"density": {"bar": "met", "least_change_taken_as_resolved": "10%"}, "Young's modulus": {"bar": "missed, with an error in a change of 20%, against a bar of 13% and 44% for predicting no change", "least_change_taken_as_resolved": "22%"}, "refractive index": {"bar": "missed, with an error in a change of 11%, against a bar of 3.5% and 22% for predicting no change", "least_change_taken_as_resolved": "13%"}, "mean bond length": {"bar": "missed, with an error in a change of 2.7% among films, against a bar of 2% and 22% for predicting no change", "least_change_taken_as_resolved": "4%"}, "mean coordination number": {"bar": "missed, with an error in a change of 13% (15% among films), against a bar of 10% and 69% for predicting no change", "least_change_taken_as_resolved": "17%"}}, "failed": {"Tauc gap, between like materials": "an error in a change of 29%, against a bar of 9% and 24% for predicting no change"}}, "atoms_in_the_cell": {"Ge": 29, "Se": 65, "Te": 6}, "density_g_per_cm3": 4.282, "youngs_modulus_gpa": 15.623, "mean_coordination": 2.6, "mean_bond_length_angstrom": 2.403, "formation_energy_ev_per_atom": -0.158, "static_dielectric_constant": 8.241, "refractive_index": 2.561, "tauc_gap_ev": 1.444, "bulk_modulus_gpa": 12.554, "shear_modulus_gpa": 6.043, "electronic_dielectric_constant": 6.335, "hse06_gap_between_levels_at_gamma_ev": 1.483, "failures": [], "structure_from_the_learned_potential": {"cubic_cell_side_angstrom": 14.591, "positions_angstrom": {"Ge": [[11.161, 0.734, 7.698], [13.585, 5.603, 4.263], [9.502, 7.383, 13.328], [5.905, 13.087, 3.111], [14.575, 8.971, 3.499], [12.26, 11.378, 1.678], [10.101, 11.715, 8.604], [3.058, 2.087, 14.261], [2.62, 9.497, 5.742], [14.275, 3.085, 14.573], [8.24, 14.318, 0.63], [12.279, 5.119, 13.523], [11.87, 0.311, 0.504], [8.963, 11.284, 2.957], [3.268, 6.732, 8.323], [11.104, 5.667, 10.272], [13.553, 2.813, 5.619], [0.895, 12.076, 9.901], [4.94, 3.957, 12.685], [3.521, 3.639, 8.659], [11.467, 8.787, 10.121], [5.638, 9.914, 5.77], [8.544, 2.379, 7.921], [2.206, 0.445, 9.055], [8.357, 5.761, 1.789], [7.199, 6.659, 4.655], [5.207, 2.132, 9.679], [7.406, 11.682, 6.001], [2.307, 9.443, 10.719]], "Se": [[14.55, 4.803, 12.945], [1.585, 7.35, 2.827], [9.835, 1.276, 9.606], [0.583, 4.539, 5.71], [12.263, 3.912, 1.007], [12.977, 7.837, 4.878], [6.062, 12.057, 13.196], [10.163, 11.888, 10.997], [3.922, 10.919, 7.078], [11.787, 4.047, 4.605], [2.402, 2.03, 7.309], [1.526, 13.128, 7.879], [0.53, 0.888, 10.75], [4.829, 5.182, 7.424], [9.727, 1.59, 6.004], [11.693, 13.023, 7.412], [4.258, 0.033, 10.207], [12.914, 12.588, 3.644], [9.576, 6.769, 4.845], [14.041, 9.86, 1.32], [6.749, 13.798, 5.203], [6.279, 4.432, 4.697], [2.903, 11.668, 1.753], [10.828, 9.49, 7.975], [8.574, 9.436, 13.998], [8.43, 5.377, 14.05], [1.998, 5.193, 9.631], [10.973, 3.969, 11.868], [14.429, 5.929, 2.046], [5.179, 6.281, 12.308], [0.766, 10.714, 4.911], [1.686, 7.566, 6.767], [6.66, 2.983, 11.329], [7.758, 12.051, 8.333], [9.448, 13.568, 2.563], [2.983, 14.386, 13.654], [6.713, 7.357, 2.424], [13.647, 0.986, 13.656], [4.227, 9.073, 4.022], [2.746, 3.202, 12.173], [14.43, 1.267, 3.977], [3.629, 12.885, 3.632], [9.45, 10.849, 5.201], [6.349, 1.635, 7.636], [9.418, 7.444, 10.857], [9.785, 1.51, 0.148], [0.456, 9.851, 9.242], [10.742, 5.164, 8.012], [5.131, 3.113, 0.295], [10.414, 6.609, 2.631], [13.79, 13.499, 10.752], [1.445, 7.877, 12.311], [11.774, 7.4, 13.971], [7.928, 13.504, 13.01], [10.518, 9.812, 1.988], [6.095, 0.237, 1.512], [11.823, 12.646, 14.315], [2.676, 11.675, 11.442], [12.082, 10.615, 11.474], [1.588, 2.868, 1.353], [6.666, 7.916, 6.633], [8.444, 4.754, 8.097], [13.055, 7.027, 10.198], [6.733, 10.979, 2.3], [13.266, 1.856, 7.777]], "Te": [[6.749, 9.881, 12.164], [1.33, 13.286, 0.627], [12.132, 0.406, 3.298], [4.501, 8.528, 9.706], [7.896, 3.479, 2.957], [3.437, 7.362, 13.792]]}}, "structure_relaxed_by_dft": {"cubic_cell_side_angstrom": 14.588, "positions_angstrom": {"Ge": [[11.156, 0.917, 7.73], [13.863, 5.519, 4.266], [9.604, 7.591, 13.343], [5.831, 13.119, 3.177], [0.034, 8.99, 3.482], [12.277, 11.465, 1.671], [10.101, 11.843, 8.601], [2.877, 1.881, 14.252], [2.628, 9.525, 5.807], [13.994, 2.918, 14.311], [7.986, 14.332, 0.639], [12.267, 5.211, 13.52], [11.607, 0.38, 0.506], [8.947, 11.454, 2.893], [3.281, 6.701, 8.341], [11.051, 5.779, 10.282], [13.913, 2.7, 5.756], [0.785, 12.033, 9.784], [4.749, 3.843, 12.728], [3.517, 3.606, 8.706], [11.462, 8.916, 10.098], [5.686, 9.888, 5.852], [8.507, 2.477, 8.005], [2.171, 0.35, 8.993], [8.491, 5.909, 1.785], [7.418, 6.702, 4.735], [5.161, 2.063, 9.718], [7.426, 11.662, 6.017], [2.242, 9.435, 10.653]], "Se": [[14.519, 4.804, 12.908], [1.72, 7.455, 2.764], [9.811, 1.342, 9.66], [0.776, 4.599, 5.874], [12.222, 3.977, 0.977], [13.085, 7.737, 4.833], [5.769, 11.757, 13.275], [10.107, 11.965, 11.007], [3.963, 10.95, 7.129], [12.238, 3.781, 4.403], [2.412, 2.02, 7.311], [1.414, 13.095, 7.752], [0.72, 0.62, 10.9], [4.851, 5.139, 7.464], [9.722, 1.849, 6.068], [11.625, 13.186, 7.356], [4.26, 14.494, 10.071], [12.372, 12.664, 3.735], [9.798, 6.449, 4.917], [14.047, 9.897, 1.344], [6.798, 13.789, 5.235], [6.371, 4.54, 4.611], [3.038, 11.485, 1.806], [10.908, 9.667, 7.941], [8.71, 9.649, 13.997], [8.441, 5.625, 14.02], [2.015, 5.183, 9.683], [10.933, 4.072, 11.844], [0.101, 5.88, 2.043], [5.037, 6.119, 12.191], [0.776, 10.733, 4.933], [1.682, 7.58, 6.823], [6.538, 2.798, 11.489], [7.733, 11.989, 8.366], [9.48, 13.697, 2.407], [3.168, 14.192, 13.663], [6.995, 7.597, 2.565], [12.923, 1.224, 13.13], [4.275, 8.964, 4.16], [2.6, 2.99, 12.138], [0.477, 0.898, 4.768], [3.562, 12.753, 3.716], [9.416, 10.802, 5.117], [6.354, 1.638, 7.69], [9.423, 7.603, 10.854], [9.393, 1.349, 14.237], [0.38, 9.786, 9.157], [10.572, 5.327, 8.033], [4.794, 3.156, 0.393], [10.59, 6.576, 2.678], [13.709, 13.485, 10.634], [1.388, 7.864, 12.244], [11.87, 7.519, 13.982], [7.475, 13.396, 13.092], [10.491, 9.911, 1.978], [5.936, 0.356, 1.693], [12.152, 12.681, 14.269], [2.594, 11.691, 11.304], [12.009, 10.698, 11.528], [1.14, 2.318, 1.219], [6.824, 7.917, 6.719], [8.294, 4.846, 8.267], [13.016, 7.12, 10.149], [6.698, 11.066, 2.293], [13.197, 2.103, 7.98]], "Te": [[6.831, 9.763, 12.17], [1.475, 12.906, 0.437], [13.133, 0.415, 3.015], [4.483, 8.518, 9.716], [7.934, 3.598, 2.821], [3.414, 7.358, 13.685]]}}, "run_times": ["melt and quench on a learned NEP in LAMMPS, and an anneal on PET-MAD-S 1.6, 6 runs (100 atoms): 1,108 to 1,521 s each on 4 vCPUs (AMD EPYC).", "r²SCAN+rVV10 relaxation in VASP, 6 runs (100 atoms): 344 to 3,184 s each on 16 vCPUs (AMD EPYC, Intel Xeon).", "r²SCAN response to a field in VASP, 4 runs (100 atoms): 2,121 to 2,799 s each on 16 vCPUs (AMD EPYC, Intel Xeon).", "r²SCAN+rVV10 force constants in VASP, 4 runs (100 atoms): 357 to 1,130 s each on 16 vCPUs (AMD EPYC, Intel Xeon).", "r²SCAN+rVV10 elastic constants in VASP, 6 runs (100 atoms): 970 to 1,859 s each on 16 vCPUs (AMD EPYC).", "HSE06 levels in VASP, 4 runs (100 atoms): 129 to 296 s each on 16 vCPUs (AMD EPYC, Intel Xeon).", "r²SCAN optical spectrum in VASP, 4 runs (100 atoms): 439 to 660 s each on 16 vCPUs (AMD EPYC)."]}